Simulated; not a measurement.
{"formula": "K2Te3", "space_group": "Pnma", "property": "point defect", "of": {"defect": "As on Te's site", "site": ["Te", "4c", 0.3767, 0.25, 0.1882]}, "method": {"name": "DD-RSH-CAM supercell at one k-point, with the atoms held where r²SCAN+rVV10 left them after a search in PBEsol, and corrected for its size", "program": "VASP 6.6.1, with our DFT code for the band gap and the permittivities, and pydefect 0.10.1 for the correction", "known_error": "Four deep acceptors' levels were 0.4 to 1.2 eV deeper than measured."}, "notes": ["The exact exchange is cut off at 8.1 Å, the radius of a sphere of the supercell's volume, but the nearest images lie only 10.1 Å apart. A bond's or an ion's electrons spread over an Å or two, so they partly exchange with their own copies, which lowers the valence band, and can put a level in DD-RSH-CAM too high in the gap by perhaps 0.2 eV.", "The remaining notes are on the crystal's structure and ground state.", "Without spin–orbit coupling, a narrow gap in r²SCAN+rVV10 of a compound of Sb, Te, Hg or Tl can be too wide as well as too narrow."], "caution": "Some of these results are doubtful; see the notes after them.", "values": {"stable_charges": null, "transition_levels": null}, "structure": {"cell": {"a": 15.983, "b": 10.077, "c": 4.569}, "sites": [["K", "8d", 0.1232, 0.0296, 0.2199], ["Te", "4c", 0.0169, 0.25, 0.696], ["Te", "4c", 0.2392, 0.25, 0.7915], ["Te", "4c", 0.3767, 0.25, 0.1882]], "relaxed_in": "r²SCAN+rVV10", "starting_structure": "a measured one from the Crystallography Open Database"}, "ground_state": {"method": "r²SCAN+rVV10", "program": "our DFT code", "energy_above_hull_meV_per_atom": 0, "magnetic_order": "none"}, "notes_on_the_results": {"notes": ["Charges from +1 to −1 were calculated, in a supercell of 60 atoms whose images lie 10.1 Å apart. There, at one mean-value k-point, away from Γ, VASP relaxed eleven defect structures with PBEsol, and then, with r²SCAN+rVV10, the best at each charge that the defect held. A relaxation stops, often at its first step in the second functional, once it is predicted to gain under 4 meV more in the first or 8 meV in the second, and that gain is counted. One that runs out of steps may have up to 50 meV left. The size correction (after Kumagai and Oba) uses a static permittivity of 5 to 20 by axis. Of three sites it is on the one that is lowest at a charge of −1, by 0.29 and 0.30 eV in PBEsol. Its other charges were started only there, and on another site its levels may differ.", "VASP then ran DD-RSH-CAM on three of the defect's structures and on the perfect cell, with the atoms held. Those are the states that were stable in r²SCAN or might become so, and the hybrid hasn't tested any other charge. The valence-band top is the perfect cell's highest level, moved by r²SCAN's step from its k-point to the true top, and the gap of 1.4 eV is DD-RSH-CAM's by our DFT code. These values leave out spin–orbit coupling, which narrows the ground state's gap by 0.02 eV. DD-RSH-CAM's share of exact exchange falls from 100% at short range to 12% at long range, which is the inverse of the crystal's electronic permittivity, and is half way between at 0.4 Å.", "Its levels in DD-RSH-CAM aren't settled, since the exact exchange reaches too far for a supercell of this shape.", "Counting from the valence-band top, the study from r²SCAN+rVV10's energies, in HSE06's gap of 1.3 eV, has (+1/0) at 0.13 eV; (0/−1) at 0.93 eV. That puts (+1/0) 1.14 eV and (0/−1) 0.33 eV below HSE06's conduction-band bottom. Not all of that study's levels are settled.", "These further numbers aren't settled. By DD-RSH-CAM's own states, at +1, 0 and −1, (0/−1) lies 0.34 eV below the conduction-band bottom.", "The remaining notes are on the crystal's structure and ground state.", "Learned potentials relaxed some other structures of this formula and put them higher, and DFT didn't calculate them, so one may still be lower."]}, "run_times": {"this_property": ["Our DFT code, r²SCAN DFPT permittivity and Born charges with their ground state (20 atoms, 36 k-points, 312-point k-mesh for the density and further k-points of its own for the field's response): 10 min on 16 vCPUs (AMD EPYC).", "Our DFT code, RPA@r²SCAN dielectric matrix at one q-point with its ground state (20 atoms, 2 k-points, 3,070 empty bands, 100 eV screening cutoff): 1.9 min on 16 vCPUs (AMD EPYC).", "Our DFT code, DD-RSH-CAM single point (20 atoms, 20 k-points): 2.5 min on 32 vCPUs (AMD EPYC).", "Our DFT code, DD-RSH-CAM's screened stand-in single point with band energies (20 atoms, 20 k-points, bands at 4 k-points): 4.2 min on 32 vCPUs (AMD EPYC).", "Our DFT code, r²SCAN single point, 2 runs (20 atoms): 26 s (60 k-points) and 32 s (16 k-points) on 4 vCPUs.", "Our DFT code, r²SCAN single point with band energies, 2 runs (20 atoms, 36 k-points): 34 s (bands at 26 k-points) and 93 s (bands at 73 k-points) on 4 vCPUs (Intel Xeon 6975P-C).", "Our DFT code, HSE06 single point with band energies (20 atoms, 20 k-points, bands at 4 k-points): 6.3 min on 32 vCPUs (Intel Xeon).", "Our DFT code, r²SCAN single point with band energies (20 atoms, 32 k-points, bands at 4 k-points): 49 s on 4 vCPUs (Intel Xeon Platinum 8488C).", "Our DFT code, r²SCAN DFPT Γ-point phonons, permittivity and Born charges with their ground state (20 atoms, 36 k-points, 312-point k-mesh for the density and further k-points of its own for the field's response): 23 s on one H100 GPU.", "pydefect, finite-size charge corrections, 12 runs: 2 to 4 s each on 4 vCPUs (AMD EPYC), summing to 35 s.", "Its runs, timed or not, include those on the perfect crystal, and the semilocal search for the defect's structures."]}}